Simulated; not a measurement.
{"formula": "BaZr(BO3)2", "space_group": "R-3", "property": "band gap's change with temperature", "method": {"name": "the non-adiabatic theory of Allen, Heine and Cardona, with r²SCAN's electrons and harmonic phonons from displaced atoms in a supercell", "program": "VASP 6.6.1, with our DFT code for the Born charges, the electronic permittivity and the expansion's effect on the gap; UPET 0.3.1 for the learned potentials; phonopy 4.13.0 to test the phonons; and our own scripts for the force constants, the longest polar waves, Fröhlich's estimate and the expansion", "known_error": "In our tests on tetrahedral group IV, III–V and II–VI semiconductors, 12 slopes near 300 K were typically 12% off measurement, mostly too gentle, and 15 zero-point shifts 40% off (most against the values in Miglio et al., arXiv:2011.12765), mostly too large in size, but other crystals may err far more: in LiH the method missed nearly all of the gap's measured fall from 0 to 300 K."}, "notes": ["Each shift, and each change of the cell, is from the static crystal, whose atoms are at rest. A band edge's shift is positive upward in energy. The edges' wave vectors are the ground state's, and a real or warm crystal may order its valleys otherwise. Excitons, spin–orbit coupling and the phonons' anharmonicity are left out.", "The thermal expansion is by the quasi-harmonic approximation to first order, in the learned potential PET-OMAD, on a structure that the potential relaxed and DFT didn't. Its strains are put on the cell that is given, and DFT gives their effect on the gap.", "The phonons were calculated in one supercell, of 80 atoms and with one wave vector for its electrons, and interpolated to a mesh of 16×16×16, with a correction for longer polar waves.", "A broadening of the levels by 20 meV leaves the polar phonons' part of the slope unsure by about 20%, and usually too steep.", "Fröhlich's binding, αħω, is what the field of the polar phonons alone would give a carrier at its band edge, and is only for comparison. Its mass is the square of the mean of √m over directions and over the edge's bands, a polar phonon's energy from the edge.", "A band edge's k is in the reciprocal vectors of the cell that is given.", "The remaining notes are on the crystal's structure and ground state.", "The gap in r²SCAN is typically 20 to 30% too narrow, by our tests."], "caution": "Some of these results are doubtful; see the notes after them.", "values": {"slope_at_300_K_meV_per_K": null, "zero_point_shift_meV": null, "shift_at_300_K_meV": null, "change_from_0_to_300_K_meV": null, "band_gap_at_300_K_in_r²SCAN_eV": null, "by_vibrations_at_a_fixed_lattice": {"slope_at_300_K_meV_per_K": -1.68, "zero_point_shift_meV": -682, "shift_at_300_K_meV": -1075}, "valence_edge_at_a_fixed_lattice": {"at": "the zone-boundary point k = (0, 0, 1.5)", "slope_at_300_K_meV_per_K": 1.27, "zero_point_shift_meV": 391, "shift_at_300_K_meV": 703}, "conduction_edge_at_a_fixed_lattice": {"at": "the zone-boundary point k = (0, 0, 1.5)", "slope_at_300_K_meV_per_K": -0.41, "zero_point_shift_meV": -291, "shift_at_300_K_meV": -372}, "frohlich_coupling": {"hole": 7.4, "electron": 5.0}, "frohlich_binding_meV": {"hole": 399, "electron": 273}, "frohlich_mass_m_e": {"hole": 3.3, "electron": 1.6}, "mean_electronic_permittivity": 3.3, "mean_static_permittivity": 13.4, "mean_polar_phonon_meV": 56, "mean_phonon_meV": 61, "rms_displacement_along_one_axis_pm": {"B": {"0 K": 5.4, "300 K": 8.8}, "O": {"0 K": 6.4, "300 K": 12.1}, "Zr": {"0 K": 3.5, "300 K": 7.9}, "Ba": {"0 K": 4.2, "300 K": 11.2}}}, "measured": ["Measured on BaZr(BO3)2 (phase not stated): static permittivity 7 (ceramic, commercial LTCC product)."], "structure": {"cell": {"a": 5.182, "c": 16.957}, "sites": [["Ba", "3a", 0, 0, 0], ["Zr", "3b", 0, 0, 0.5], ["B", "6c", 0, 0, 0.2384], ["O", "18f", 0.0345, 0.4619, 0.9066]], "relaxed_in": "r²SCAN", "starting_structure": "a calculated one from the Alexandria database"}, "ground_state": {"method": "r²SCAN", "program": "our DFT code", "energy_above_hull_meV_per_atom": 0, "band_gap_eV": 4.88, "magnetic_order": "none"}, "notes_on_the_results": {"notes": ["The expansion changes the volume by +0.82% at 0 K and +1.44% at 300 K, by which temperature it has changed a by −0.01% and c by +1.46%.", "That would move the gap by −25 meV at 0 K and +14 meV at 300 K, with a slope of +0.129 meV/K.", "A second learned potential, PET-MAD, gives its own expansion, likewise of a structure that it relaxed, which moves the gap by −38 meV at 0 K and −54 meV at 300 K, with a slope of −0.090 meV/K.", "The two potentials differ too much for either to be trusted.", "With that expansion the gap's shifts at 0 and 300 K would be −707 and −1061 meV, with a slope of −1.548 meV/K. Those totals are too unsure to be among the values, and the shifts at a fixed lattice aren't those of a real crystal.", "Halving that mesh moves the shifts at 0 and 300 K by 14 and 29 meV, and the slope by 0.11 meV/K.", "A hole couples so strongly that it may well trap itself, which this theory leaves out.", "In VASP's runs for the vibrations, the gap between the wave vectors of the ground state's edges is 4.89 eV before any shift."]}, "run_times": {"this_property": ["Our DFT code, r²SCAN single point, 8 runs (10 atoms): from 7 s (81 k-points) to 12 s (320 k-points) on 4 vCPUs (Intel Xeon), summing to 88 s.", "Our DFT code, r²SCAN DFPT permittivity and Born charges with their ground state (10 atoms, 81 k-points, further k-points of its own for the field's response): 8 s on 16 vCPUs (Intel Xeon).", "The learned potential PET-OMAD, relaxation, and quasi-harmonic phonons in supercells (10-atom unit cell): 1.8 min on 4 vCPUs (AMD EPYC).", "Our DFT code, r²SCAN single point with band energies, 7 runs (10 atoms, 81 k-points, bands at 51 k-points): 10 to 12 s each on 4 vCPUs (Intel Xeon), summing to 78 s.", "The learned potential PET-MAD, relaxation, and quasi-harmonic phonons in supercells (10-atom unit cell): 1.9 min on 4 vCPUs (AMD EPYC)."]}}